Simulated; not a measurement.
{"formula": "SrZrO3", "space_group": "I4/mcm", "property": "a calculation that gave no result", "of": {"calculation": "band gap's change with temperature"}, "method": {"name": "the non-adiabatic theory of Allen, Heine and Cardona, with r²SCAN's electrons and harmonic phonons from displaced atoms in a supercell", "program": "VASP 6.6.1, and our DFT code for the ground state and the response to a field"}, "notes": ["The remaining notes are on the crystal's structure and ground state.", "A real form can lie above another if it is made at high pressure or temperature. DFT can also misrank two forms, as r²SCAN puts rutile above anatase, and hcp Co above bcc.", "The gap in r²SCAN is typically 20 to 30% too narrow, by our tests."], "structure": {"cell": {"a": 5.771, "c": 8.358}, "sites": [["Sr", "4b", 0, 0.5, 0.25], ["Zr", "4c", 0, 0, 0], ["O", "4a", 0, 0, 0.25], ["O", "8h", 0.192, 0.692, 0]], "relaxed_in": "r²SCAN", "starting_structure": "a calculated one from the Materials Project"}, "ground_state": {"method": "r²SCAN", "program": "our DFT code", "energy_above_hull_meV_per_atom": 10, "magnetic_order": "none"}, "notes_on_the_results": {"notes": ["In r²SCAN it has an imaginary phonon, of 7i meV, away from Γ, so there are no harmonic vibrations to average over. So soft a mode depends on the functional and the meshes, and needn't mean that the crystal distorts. That phonon's wave vector is (0.5, 0.5, 0), in the reciprocal axes of the cell that is given.", "The remaining notes are on the crystal's structure and ground state.", "The crystal lies 10 meV per atom above another structure of this formula, a measured one (COD 1528398) in space group Pnma."]}, "run_times": {"this_calculation": ["Our DFT code, r²SCAN single point (10 atoms, 75 k-points): 6 s on 4 vCPUs (AMD EPYC).", "Our DFT code, r²SCAN DFPT permittivity and Born charges with their ground state (10 atoms, 75 k-points, further k-points of its own for the field's response): 19 s on 4 vCPUs (AMD EPYC).", "The learned potential PET-OMAD, relaxation, and quasi-harmonic phonons in supercells (10-atom unit cell): 87 s on 4 vCPUs (AMD EPYC).", "The learned potential PET-MAD, relaxation, and quasi-harmonic phonons in supercells (10-atom unit cell): 86 s on 4 vCPUs (Intel Xeon)."]}}